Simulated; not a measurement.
{"formula": "GaCrRhO6", "space_group": "P4_2nm", "property": "magnetocrystalline anisotropy and orbital moments", "method": {"name": "r²SCAN with spin–orbit coupling, by second variation with a local stand-in for r²SCAN's exchange–correlation kernel in the spins' response", "program": "dft", "known_error": "On 20 ferromagnetic metals in our tests, given their measured structures and orders, it had the measured easy direction for 15 and the anisotropy constant within a factor of two for 10, but another order can reverse its sign."}, "notes": ["The finest k-mesh has 1,728 points, with 105 empty bands and a smearing of 0.1 eV.", "An element's sites are numbered as they come in the structure.", "The remaining notes are on the crystal's structure and ground state.", "Without a U, r²SCAN can turn an insulating oxide or halide with moments into a metal.", "r²SCAN can give a metal moments that are too large, or that the real one lacks, and can choose the wrong order."], "caution": "The crystal's structure or ground state is in some doubt; see the notes after the results.", "values": {"anisotropy_constant_MJ_per_m3": null}, "structure": {"cell": {"a": 4.471, "c": 8.942}, "sites": [["Ga", "2a", 0, 0, 0], ["Cr", "2a", 0, 0, 0.3318], ["Rh", "2a", 0, 0, 0.6671], ["O", "4c", 0.1906, 0.1906, 0.4937], ["O", "4c", 0.1931, 0.1931, 0.1714], ["O", "4c", 0.2019, 0.2019, 0.834]], "relaxed_in": "r²SCAN", "starting_structure": "a calculated one from the Alexandria database"}, "ground_state": {"method": "r²SCAN", "program": "dft", "energy_above_hull_meV_per_atom": 86, "magnetic_order": "ferrimagnetic"}, "notes_on_the_results": {"notes": ["None of the figures below is given as a value, since it is an oxide or a halide that comes out as a metal, which is often false and then spoils the anisotropy.", "Spin–orbit coupling is added to the collinear state by second variation. In r²SCAN the spin moments within atomic spheres are Cr 1.51, Rh −0.63, O1 −0.17, O2 −0.15, O3 −0.17 μB. The magnetic atoms are taken to be those of Cr and Rh.", "The easy axis comes out as c. Spins at right angles to it, along a, cost 0.69 meV per magnetic atom more, so K = 2.47 MJ/m³, to within about 0.06 from the k-points and their smearing.", "Orbital moments within atomic spheres, in second variation, with the spins along c and then along a, and positive where parallel to the atom's spin: Cr −0.028 and −0.023; Rh 0.037 and 0.028; O1 0.008 and 0.004; O2 0.007 and 0.003; O3 0.005 and 0.004 μB.", "In the calculated order, spins are opposed in all of the Cr–Rh pairs at 3.00 Å and in all at 3.49 Å. The real crystal's pattern can be another.", "The remaining notes are on the crystal's structure and ground state.", "The ground state leaves out spin–orbit coupling, which is strong on Rh, and can change or remove the moments, and with them the order and any gap."]}, "run_times": {"this_property": ["r²SCAN single point with force-theorem magnetic anisotropy, 2 runs (18 atoms, 216 k-points, spin-polarised): 53 s and 2.3 min (1,728-point k-mesh for the non-self-consistent bands) on 16 vCPUs (AMD EPYC).", "pymatgen, Ewald sums of magnetic dipoles: 1 s on 4 vCPUs (AMD EPYC).", "Together these used 51 vCPU-minutes."]}}